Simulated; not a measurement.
{"material": "amorphous Al₀.₇Ta₀.₃O₁.₈ on monolayer MoTe₂", "family": "amorphous insulators on monolayer channels", "design": {"channel": "MoTe2", "host": "Al", "guest": "Ta", "share": 0.3, "nitrogen": 0}, "what": "one periodic stack of amorphous Al₀.₇Ta₀.₃O₁.₈ and monolayer MoTe₂, with two interfaces", "formula": "Al38Mo12Ta16H8O101Te24", "method": "A stack is periodic, with one perfect trigonal prismatic sheet of 12 formula units between the two faces of a film of the insulator. The film was melted and quenched alone by the learned potential PET-MAD, with every mass set to 25 u, and four hydrogens on each face, which extra anions balance (two H₂O in an oxide). Restraints kept it within 21 Å, the anions apart, and each hydrogen on an anion near its face. That potential, with D3's dispersion, laid the sheet on the film and set the stack's height. Then r²SCAN+rVV10 relaxed its atoms for up to about eight steps at Γ, and r²SCAN at one other k-point lined up the sheet and the film's middle by the potentials at their atoms. The insulator's edges are medians over 6 cells of the glass alone, which PET-MAD quenched and r²SCAN relaxed. They are from PBE0 with 1/ε∞ of exact exchange, in one snapshot of PET-MAD's zero-point and 300 K vibrations. The sheet is cut from the 2H crystal, as r²SCAN+rVV10 relaxes that. Its edges are the free sheet's in HSE06, each moved as spin–orbit coupling moves r²SCAN's. The code is our DFT code, but for the crystal, the spin–orbit shifts and the glass's ε∞, which are VASP's.", "check_against_measurements": {"summary": "This method failed its check, against 20 barriers for holes by photoemission on MoS₂ and WS₂ of one or more layers. A change of insulator was 1.31 eV off (root mean square), where 0.5 was allowed and predicting no change gives 1.28. The values were 1.0 eV off, and the worst, one each of TiO₂ and ZnO, 2.5 eV. Three changes of channel on silica were 0.95 eV off, against 0.57. Six conduction edges by internal photoemission were from 0.4 eV too low to 1.4 eV too high. These figures are from before hydrogen was tethered to the anions in the melt. The channel's gap, which the barrier for electrons subtracts, is unchecked, as are the density, the permittivity and the bonds.", "properties": {}}, "caveats": ["The barriers rest on the dipoles of the film's faces, which the potential and the assumed amount of hydrogen set, and the standard errors leave that out. The potential feels no long-range field, and nothing keeps a film unpolarised. So a stack's barriers are for the film's middle, between faces whose own can differ by 2 eV. An insulator that is grown on a sheet may meet it quite differently, and its screening of the sheet's gap isn't included.", "A stack has a gap if r²SCAN gives it over 0.3 eV at its one k-point. The others are averaged in, and the mean is unsound if they are the majority.", "By our own rule, a cell is partly crystallised if its cations' strongest Bragg peak is over half a perfect crystal's. Glassy ones have 0.15 to 0.4 of it, and some lie between.", "The hybrid's gaps of these glasses can miss those of real films by about 2 eV either way. Silica's is 9.9 eV against a measured 8.9 (Afanas'ev and Stesmans, 2000).", "The quick quench leaves defects in some films, such as molecules of water, or silicon with under four anions."], "this_stack": {"electron_barrier_ev": 0.859, "hole_barrier_ev": 4.412, "r2scan_gap_at_one_k_point_ev": 1.093}, "mean_of_all_stacks": {"electron_barrier_ev": 1.264, "hole_barrier_ev": 4.007, "percent_with_a_gap": 100.0}, "partly_crystallised": false, "strongest_bragg_peak_of_the_cations": 0.245, "closest_pair_across_without_hydrogen": {"atoms": "Te–O", "angstrom": 3.05}, "hydrogens_on_no_anion": 0, "oxygens_with_two_or_more_hydrogens": 0, "quench_ps": 14.7, "structure_from_learned_potential": {"lattice_angstrom": [[12.271, 0.0, 0.0], [-6.135, 10.627, 0.0], [0.0, 0.0, 27.033]], "sites_fractional": [["Mo", 0.1473, 0.6659, 0.0705], ["Te", 0.8144, 0.333, 0.0034], ["Te", 0.8136, 0.3326, 0.1362], ["Mo", 0.3139, 0.9996, 0.0703], ["Te", 0.9811, 0.6665, 0.0039], ["Te", 0.9804, 0.666, 0.1367], ["Mo", 0.1458, 0.1652, 0.0717], ["Te", 0.8136, 0.8309, 0.0034], ["Te", 0.8138, 0.8333, 0.1363], ["Mo", 0.3136, 0.5012, 0.0728], ["Te", 0.9817, 0.1663, 0.0038], ["Te", 0.9755, 0.1633, 0.1359], ["Mo", 0.4802, 0.8326, 0.0703], ["Te", 0.1489, 0.4993, 0.0045], ["Te", 0.1448, 0.4988, 0.1378], ["Mo", 0.4817, 0.333, 0.0708], ["Te", 0.1477, 0.0011, 0.0042], ["Te", 0.1474, 0.9984, 0.1375], ["Mo", 0.6468, 0.6656, 0.0706], ["Te", 0.3122, 0.3341, 0.0075], ["Te", 0.3154, 0.333, 0.1377], ["Mo", 0.8123, 0.998, 0.0689], ["Te", 0.479, 0.6642, 0.0048], ["Te", 0.482, 0.6682, 0.1381], ["Mo", 0.6472, 0.166, 0.0696], ["Te", 0.3137, 0.8327, 0.0038], ["Te", 0.3138, 0.8324, 0.1368], ["Mo", 0.8138, 0.4996, 0.0701], ["Te", 0.4795, 0.1667, 0.0035], ["Te", 0.4812, 0.1654, 0.1366], ["Mo", 0.981, 0.8333, 0.0703], ["Te", 0.6461, 0.4987, 0.0036], ["Te", 0.648, 0.4999, 0.1369], ["Mo", 0.9806, 0.3328, 0.0702], ["Te", 0.6452, 0.9984, 0.0027], ["Te", 0.6475, 0.9995, 0.136], ["Ta", 0.5412, 0.7115, 0.4639], ["O", 0.8215, 0.0486, 0.5785], ["Ta", 0.4659, 0.113, 0.3856], ["O", 0.6923, 0.4223, 0.4542], ["Ta", 0.8646, 0.9722, 0.7645], ["O", 0.0678, 0.9117, 0.3279], ["Al", 0.9149, 0.3929, 0.7979], ["O", 0.7759, 0.5572, 0.363], ["O", 0.5177, 0.2637, 0.8492], ["O", 0.8707, 0.0886, 0.7193], ["O", 0.1257, 0.291, 0.2236], ["Al", 0.577, 0.9904, 0.6855], ["O", 0.3128, 0.9455, 0.5243], ["O", 0.3261, 0.8037, 0.2573], ["Ta", 0.0349, 0.689, 0.6368], ["O", 0.2679, 0.2971, 0.2928], ["Al", 0.366, 0.2586, 0.8479], ["O", 0.8523, 0.9995, 0.365], ["O", 0.8055, 0.6599, 0.4959], ["Al", 0.3577, 0.4453, 0.472], ["O", 0.2916, 0.9667, 0.7542], ["Ta", 0.3438, 0.4518, 0.6616], ["O", 0.4005, 0.6929, 0.3391], ["Al", 0.5906, 0.2123, 0.6924], ["O", 0.9256, 0.8264, 0.4096], ["O", 0.0154, 0.0709, 0.6399], ["Ta", 0.181, 0.391, 0.2841], ["O", 0.3983, 0.6213, 0.6546], ["O", 0.9518, 0.2372, 0.3951], ["O", 0.2504, 0.3919, 0.7183], ["O", 0.9658, 0.0962, 0.4571], ["O", 0.107, 0.7415, 0.576], ["O", 0.3733, 0.5864, 0.4379], ["Al", 0.1895, 0.8107, 0.4119], ["O", 0.1997, 0.412, 0.6149], ["O", 0.8334, 0.8187, 0.7361], ["O", 0.7264, 0.7978, 0.5974], ["O", 0.3349, 0.3355, 0.4275], ["Al", 0.6134, 0.4464, 0.716], ["Al", 0.6109, 0.2432, 0.803], ["O", 0.486, 0.4748, 0.7147], ["O", 0.3552, 0.2956, 0.9088], ["O", 0.3557, 0.794, 0.593], ["Al", 0.2591, 0.7957, 0.5492], ["O", 0.7375, 0.6043, 0.6682], ["Ta", 0.3005, 0.0847, 0.5381], ["Al", 0.6074, 0.9684, 0.8014], ["O", 0.5341, 0.5426, 0.4781], ["O", 0.3551, 0.8058, 0.6968], ["Al", 0.8, 0.5241, 0.8157], ["Ta", 0.6623, 0.9077, 0.5757], ["O", 0.2615, 0.1019, 0.8322], ["O", 0.213, 0.7004, 0.7753], ["O", 0.8855, 0.4188, 0.3704], ["O", 0.4633, 0.8419, 0.8245], ["O", 0.4692, 0.0558, 0.6785], ["O", 0.1797, 0.8653, 0.6602], ["O", 0.6994, 0.1571, 0.6878], ["O", 0.3483, 0.3862, 0.5354], ["O", 0.2597, 0.9709, 0.3955], ["O", 0.046, 0.6983, 0.3744], ["Al", 0.4649, 0.3705, 0.5675], ["Al", 0.9944, 0.1166, 0.3911], ["O", 0.1532, 0.0455, 0.7141], ["Ta", 0.1005, 0.987, 0.6515], ["O", 0.2947, 0.7597, 0.3984], ["O", 0.7374, 0.5486, 0.7594], ["O", 0.6307, 0.4738, 0.56], ["O", 0.1931, 0.4176, 0.4941], ["O", 0.3565, 0.1749, 0.3524], ["O", 0.4937, 0.0788, 0.4498], ["Al", 0.868, 0.1672, 0.4515], ["Ta", 0.3443, 0.3368, 0.3585], ["O", 0.6199, 0.8807, 0.3528], ["Al", 0.3766, 0.4609, 0.7634], ["O", 0.76, 0.3648, 0.8182], ["O", 0.5593, 0.905, 0.7401], ["O", 0.715, 0.0713, 0.4277], ["O", 0.6133, 0.1084, 0.8007], ["O", 0.3966, 0.6131, 0.7707], ["O", 0.0161, 0.3386, 0.302], ["O", 0.985, 0.6838, 0.7143], ["Ta", 0.1656, 0.9926, 0.7834], ["O", 0.7618, 0.3502, 0.567], ["Al", 0.3195, 0.7054, 0.6444], ["Ta", 0.9352, 0.7515, 0.342], ["O", 0.978, 0.9235, 0.5192], ["O", 0.6762, 0.5406, 0.2637], ["Al", 0.2971, 0.6715, 0.2891], ["Al", 0.6621, 0.5666, 0.3262], ["O", 0.9218, 0.4965, 0.6354], ["Al", 0.8654, 0.2244, 0.6998], ["O", 0.5081, 0.4653, 0.347], ["O", 0.2026, 0.115, 0.4947], ["Al", 0.735, 0.8388, 0.3692], ["Al", 0.193, 0.0426, 0.3592], ["O", 0.2771, 0.5448, 0.2521], ["Ta", 0.3838, 0.7549, 0.7674], ["O", 0.097, 0.7871, 0.4663], ["O", 0.4521, 0.2285, 0.5473], ["O", 0.0389, 0.4357, 0.5583], ["O", 0.2352, 0.6815, 0.5049], ["O", 0.2225, 0.0632, 0.5998], ["O", 0.9574, 0.5598, 0.8034], ["O", 0.8655, 0.241, 0.5021], ["O", 0.9554, 0.2759, 0.6418], ["Ta", 0.9506, 0.7959, 0.4747], ["Ta", 0.1167, 0.524, 0.488], ["O", 0.069, 0.8244, 0.8012], ["Al", 0.3187, 0.9291, 0.6958], ["Al", 0.1947, 0.3561, 0.5535], ["O", 0.5677, 0.7595, 0.5281], ["Al", 0.0485, 0.0858, 0.5072], ["O", 0.0714, 0.198, 0.5547], ["O", 0.1475, 0.6061, 0.6471], ["O", 0.1617, 0.5815, 0.327], ["O", 0.124, 0.5251, 0.4173], ["Al", 0.9605, 0.1545, 0.6054], ["O", 0.7609, 0.739, 0.3308], ["Al", 0.0534, 0.4431, 0.6244], ["O", 0.4094, 0.3648, 0.6267], ["Al", 0.0396, 0.5508, 0.3677], ["O", 0.9121, 0.3495, 0.7376], ["O", 0.7566, 0.1643, 0.3255], ["Al", 0.0683, 0.6945, 0.7726], ["O", 0.6867, 0.7701, 0.4277], ["O", 0.7455, 0.9588, 0.8099], ["O", 0.6386, 0.3603, 0.6602], ["O", 0.573, 0.2887, 0.7447], ["Al", 0.7389, 0.4149, 0.3946], ["O", 0.8672, 0.6388, 0.5917], ["O", 0.9541, 0.5001, 0.4871], ["Al", 0.5791, 0.0027, 0.4673], ["O", 0.9578, 0.8195, 0.645], ["Al", 0.8008, 0.7263, 0.6202], ["Al", 0.8944, 0.2884, 0.3441], ["O", 0.9216, 0.6818, 0.2789], ["O", 0.1391, 0.1457, 0.3727], ["Al", 0.8371, 0.6813, 0.7215], ["O", 0.6096, 0.2664, 0.3742], ["O", 0.5095, 0.846, 0.4405], ["O", 0.7616, 0.5812, 0.8663], ["Al", 0.4592, 0.8365, 0.374], ["O", 0.0191, 0.0253, 0.793], ["Al", 0.8829, 0.3714, 0.5282], ["O", 0.5937, 0.9184, 0.6345], ["O", 0.9878, 0.3415, 0.8377], ["O", 0.3749, 0.3719, 0.81], ["O", 0.6101, 0.9884, 0.5279], ["Al", 0.6643, 0.5167, 0.4918], ["O", 0.4847, 0.99, 0.3541], ["Al", 0.2768, 0.5906, 0.3828], ["Al", 0.7239, 0.0412, 0.3621], ["O", 0.2568, 0.4384, 0.3551], ["Ta", 0.7561, 0.4631, 0.6085], ["H", 0.1447, 0.2239, 0.2238], ["H", 0.8412, 0.62, 0.2634], ["H", 0.6158, 0.4629, 0.2487], ["H", 0.3895, 0.8851, 0.2684], ["H", 0.3468, 0.3693, 0.9088], ["H", 0.8203, 0.6154, 0.8931], ["H", 0.5683, 0.3202, 0.8753], ["H", 0.9798, 0.347, 0.8727]]}, "structure_after_r2scan": {"lattice_angstrom": [[12.271, 0.0, 0.0], [-6.135, 10.627, 0.0], [0.0, 0.0, 27.033]], "sites_fractional": [["Mo", 0.1276, 0.7403, 0.0644], ["Te", 0.7973, 0.4096, 0.9987], ["Te", 0.7984, 0.4106, 0.1302], ["Mo", 0.2982, 0.0796, 0.064], ["Te", 0.9637, 0.7429, 0.9973], ["Te", 0.9633, 0.7428, 0.1315], ["Mo", 0.1277, 0.2409, 0.0644], ["Te", 0.7965, 0.9085, 0.9984], ["Te", 0.7971, 0.9103, 0.1297], ["Mo", 0.2974, 0.5815, 0.0653], ["Te", 0.9641, 0.2435, 0.997], ["Te", 0.9619, 0.2423, 0.1306], ["Mo", 0.4668, 0.9101, 0.0644], ["Te", 0.1313, 0.5771, 0.9975], ["Te", 0.1296, 0.5765, 0.1322], ["Mo", 0.4678, 0.4099, 0.064], ["Te", 0.1306, 0.0766, 0.9972], ["Te", 0.1307, 0.0761, 0.1307], ["Mo", 0.6276, 0.7403, 0.0645], ["Te", 0.2974, 0.4131, 0.0005], ["Te", 0.299, 0.4109, 0.1297], ["Mo", 0.7963, 0.0781, 0.0636], ["Te", 0.4637, 0.7432, 0.9976], ["Te", 0.4644, 0.7443, 0.1322], ["Mo", 0.6298, 0.2406, 0.0649], ["Te", 0.2972, 0.9098, 0.9987], ["Te", 0.2972, 0.91, 0.1297], ["Mo", 0.7972, 0.5789, 0.0643], ["Te", 0.4672, 0.2431, 0.9976], ["Te", 0.4648, 0.2434, 0.1314], ["Mo", 0.9657, 0.9092, 0.0642], ["Te", 0.6306, 0.5766, 0.997], ["Te", 0.6307, 0.576, 0.1312], ["Mo", 0.9668, 0.4105, 0.0642], ["Te", 0.63, 0.0765, 0.997], ["Te", 0.6314, 0.0758, 0.1315], ["Ta", 0.5443, 0.6958, 0.4642], ["O", 0.8282, 0.035, 0.5794], ["Ta", 0.469, 0.0993, 0.3894], ["O", 0.7008, 0.4081, 0.4585], ["Ta", 0.8656, 0.9491, 0.7634], ["O", 0.0734, 0.8955, 0.3301], ["Al", 0.9145, 0.3753, 0.801], ["O", 0.7797, 0.5438, 0.3676], ["O", 0.5122, 0.2367, 0.855], ["O", 0.8707, 0.0661, 0.7187], ["O", 0.1158, 0.2624, 0.2269], ["Al", 0.5825, 0.9732, 0.6871], ["O", 0.3244, 0.9281, 0.5268], ["O", 0.3308, 0.7953, 0.2694], ["Ta", 0.0405, 0.6729, 0.6364], ["O", 0.2759, 0.2825, 0.294], ["Al", 0.3631, 0.2391, 0.851], ["O", 0.8516, 0.9843, 0.3663], ["O", 0.8089, 0.6476, 0.4982], ["Al", 0.3615, 0.4294, 0.4732], ["O", 0.2983, 0.9446, 0.7559], ["Ta", 0.3472, 0.4314, 0.6633], ["O", 0.4029, 0.6723, 0.342], ["Al", 0.5946, 0.1932, 0.6958], ["O", 0.9303, 0.8141, 0.412], ["O", 0.0259, 0.0559, 0.6405], ["Ta", 0.1812, 0.3684, 0.2837], ["O", 0.4041, 0.601, 0.6567], ["O", 0.9533, 0.2204, 0.3961], ["O", 0.2538, 0.3734, 0.7201], ["O", 0.9683, 0.0813, 0.4586], ["O", 0.1183, 0.7234, 0.5769], ["O", 0.3758, 0.5691, 0.4394], ["Al", 0.1929, 0.7956, 0.4138], ["O", 0.2033, 0.3937, 0.6168], ["O", 0.8337, 0.7968, 0.7339], ["O", 0.7366, 0.7857, 0.5968], ["O", 0.3382, 0.3187, 0.4291], ["Al", 0.6071, 0.4148, 0.7222], ["Al", 0.6114, 0.2221, 0.8096], ["O", 0.4889, 0.4543, 0.7164], ["O", 0.3237, 0.2629, 0.9092], ["O", 0.3649, 0.7681, 0.5926], ["Al", 0.2694, 0.7773, 0.5499], ["O", 0.7493, 0.5925, 0.6645], ["Ta", 0.3113, 0.069, 0.536], ["Al", 0.613, 0.9492, 0.8043], ["O", 0.5377, 0.5263, 0.48], ["O", 0.3626, 0.7879, 0.697], ["Al", 0.803, 0.5102, 0.8163], ["Ta", 0.6686, 0.8935, 0.5765], ["O", 0.2629, 0.0826, 0.8318], ["O", 0.216, 0.6819, 0.775], ["O", 0.888, 0.4035, 0.3728], ["O", 0.4664, 0.8225, 0.8257], ["O", 0.4742, 0.0377, 0.6801], ["O", 0.1874, 0.8478, 0.6605], ["O", 0.7036, 0.1397, 0.6904], ["O", 0.3526, 0.3707, 0.5371], ["O", 0.2642, 0.9566, 0.3977], ["O", 0.0481, 0.6823, 0.3783], ["Al", 0.4693, 0.3543, 0.5688], ["Al", 0.9949, 0.0994, 0.392], ["O", 0.1711, 0.032, 0.7126], ["Ta", 0.1134, 0.9733, 0.6502], ["O", 0.2982, 0.7454, 0.4003], ["O", 0.7393, 0.5259, 0.7579], ["O", 0.6357, 0.4606, 0.5629], ["O", 0.1967, 0.402, 0.4962], ["O", 0.3606, 0.1608, 0.3544], ["O", 0.4937, 0.0658, 0.4545], ["Al", 0.8702, 0.1523, 0.4524], ["Ta", 0.3492, 0.324, 0.3596], ["O", 0.6203, 0.8636, 0.3532], ["Al", 0.3797, 0.4426, 0.7651], ["O", 0.76, 0.3503, 0.8216], ["O", 0.5635, 0.8905, 0.7423], ["O", 0.7159, 0.0561, 0.4296], ["O", 0.6229, 0.0915, 0.807], ["O", 0.4013, 0.5958, 0.7713], ["O", 0.0205, 0.3277, 0.3045], ["O", 0.9888, 0.6677, 0.7139], ["Ta", 0.1713, 0.9742, 0.7828], ["O", 0.7641, 0.3341, 0.5714], ["Al", 0.3251, 0.6848, 0.6455], ["Ta", 0.9396, 0.7363, 0.3438], ["O", 0.9822, 0.9095, 0.5209], ["O", 0.6896, 0.5155, 0.2683], ["Al", 0.3004, 0.6525, 0.291], ["Al", 0.6679, 0.5498, 0.3282], ["O", 0.9261, 0.4804, 0.6379], ["Al", 0.8693, 0.2055, 0.7022], ["O", 0.5129, 0.4542, 0.3493], ["O", 0.2073, 0.0957, 0.4945], ["Al", 0.7363, 0.8235, 0.3686], ["Al", 0.1983, 0.0285, 0.3606], ["O", 0.2796, 0.525, 0.2545], ["Ta", 0.3876, 0.7376, 0.7685], ["O", 0.1031, 0.7747, 0.4689], ["O", 0.4598, 0.2154, 0.5468], ["O", 0.0407, 0.4171, 0.561], ["O", 0.2414, 0.6632, 0.5051], ["O", 0.2328, 0.0477, 0.5978], ["O", 0.9586, 0.5417, 0.8029], ["O", 0.8726, 0.2351, 0.5009], ["O", 0.9601, 0.2582, 0.6444], ["Ta", 0.9555, 0.7818, 0.4764], ["Ta", 0.1181, 0.5066, 0.4895], ["O", 0.0728, 0.8066, 0.8008], ["Al", 0.3241, 0.9099, 0.697], ["Al", 0.199, 0.3402, 0.555], ["O", 0.5766, 0.7467, 0.5282], ["Al", 0.0546, 0.0712, 0.5077], ["O", 0.077, 0.1818, 0.5558], ["O", 0.153, 0.588, 0.6489], ["O", 0.1665, 0.5705, 0.33], ["O", 0.1248, 0.5078, 0.4191], ["Al", 0.9675, 0.1381, 0.6072], ["O", 0.7665, 0.7238, 0.3317], ["Al", 0.0563, 0.4253, 0.6266], ["O", 0.4124, 0.3438, 0.6282], ["Al", 0.0419, 0.5355, 0.3691], ["O", 0.9131, 0.3278, 0.7413], ["O", 0.7586, 0.15, 0.327], ["Al", 0.0709, 0.6762, 0.7725], ["O", 0.6868, 0.752, 0.4267], ["O", 0.7497, 0.9353, 0.8105], ["O", 0.6428, 0.3442, 0.6658], ["O", 0.57, 0.2615, 0.7499], ["Al", 0.744, 0.4009, 0.398], ["O", 0.8772, 0.6208, 0.5908], ["O", 0.9596, 0.4918, 0.4922], ["Al", 0.5794, 0.9865, 0.4689], ["O", 0.9714, 0.8065, 0.6412], ["Al", 0.8134, 0.7144, 0.6174], ["Al", 0.8966, 0.2733, 0.3453], ["O", 0.9271, 0.6609, 0.2828], ["O", 0.1395, 0.1273, 0.374], ["Al", 0.8374, 0.6591, 0.7201], ["O", 0.6127, 0.2532, 0.3788], ["O", 0.5121, 0.8303, 0.4419], ["O", 0.7708, 0.5909, 0.8588], ["Al", 0.4595, 0.819, 0.3744], ["O", 0.0235, 0.0057, 0.7889], ["Al", 0.8845, 0.3586, 0.5311], ["O", 0.6021, 0.9023, 0.6363], ["O", 0.9882, 0.3264, 0.8412], ["O", 0.3863, 0.3521, 0.8095], ["O", 0.6152, 0.9739, 0.5295], ["Al", 0.6693, 0.5037, 0.4942], ["O", 0.4979, 0.9807, 0.3605], ["Al", 0.2775, 0.5714, 0.3841], ["Al", 0.7192, 0.0248, 0.3634], ["O", 0.2565, 0.4191, 0.3565], ["Ta", 0.7592, 0.4493, 0.6124], ["H", 0.1519, 0.2118, 0.2171], ["H", 0.8478, 0.5978, 0.2661], ["H", 0.6271, 0.4577, 0.2459], ["H", 0.388, 0.846, 0.2439], ["H", 0.3094, 0.3327, 0.912], ["H", 0.812, 0.6215, 0.89], ["H", 0.5474, 0.2584, 0.8879], ["H", 0.9859, 0.3308, 0.8764]]}, "definitions": "The barrier for holes is the channel's valence edge less the insulator's, and that for electrons is the insulator's conduction edge less the channel's. By our own rule, the glass's valence edge passes over one filled level for every 20 anions, which in oxides usually puts it 0.2 to 0.7 eV under the highest, and with nitrogen can put it further. Its conduction edge passes over up to as many empty levels that are spread over fewer than ten atoms.", "run_times": ["r²SCAN and HSE06 on the channel in our DFT code, 2 runs (3 to 12 atoms): 17 to 235 s each on 16 vCPUs (AMD EPYC, Intel Xeon).", "melt, quench and vibrations of the glass with PET-MAD, 6 runs (112 atoms): 2,034 to 2,178 s each on 4 vCPUs (AMD EPYC).", "r²SCAN relaxation of the glass in our DFT code, 6 runs (112 atoms): 104 to 454 s each on 16 vCPUs (AMD EPYC, Intel Xeon).", "levels of the glass in our DFT code, once with HSE06 and twice with dielectric-dependent PBE0, 6 runs (112 atoms): 170 to 621 s each on 16 vCPUs (AMD EPYC, Intel Xeon).", "melt and quench of the film with PET-MAD, 16 runs (163 atoms): 2,739 to 3,248 s each on 4 vCPUs (AMD EPYC).", "relaxation of the sheet on the film with PET-MAD and D3, 16 runs (199 atoms): 315 to 907 s each on 4 vCPUs (AMD EPYC, Intel Xeon).", "r²SCAN+rVV10 relaxation of the stack in our DFT code, 16 runs (199 atoms): 102 to 354 s each on 16 vCPUs (AMD EPYC, Intel Xeon)."]}